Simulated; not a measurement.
{"material": "amorphous Si₆₅B₃₅ oxynitride with 55% N", "nominal_atomic_percent": {"B": 14.4, "N": 32.38, "O": 26.49, "Si": 26.73}, "how_its_cells_were_made": "The learned potential PET-MAD-S 1.6 cooled 6 melts of about 100 atoms (starting temperature 3800 to 4300 K) at 100 to 120 K/ps, with its pressure corrected to DFT's, to 45% of their starting temperature, and then to 300 K in a few ps. VASP, in r²SCAN+rVV10 without spin, then relaxed each glass's atoms and volume at 0 K. Springs kept the hot anions from pairing. So fast a quench leaves more disorder than a real glass has, and the composition may really crystallise or unmix.", "caution": "Some of these results are doubtful; see the notes after them.", "cell": "Number 1 of 6. One cell's values scatter about the glass's.", "atoms_in_the_cell": {"B": 15, "N": 33, "O": 27, "Si": 27}, "structure": {"method": "A learned potential's quench, last relaxed in r²SCAN+rVV10 by our DFT code.", "cubic_cell_side_angstrom": 10.705, "positions_angstrom": {"B": [[6.06, 2.13, 5.57], [4.9, 0.59, 5.78], [9.13, 4.85, 1.97], [0.66, 1.46, 0.48], [9.3, 3.55, 6.56], [6.87, 9.54, 8.66], [8.21, 4.99, 10.43], [8.81, 7.97, 4.08], [9.31, 2.92, 0.3], [8.55, 5.52, 7.82], [7.83, 5.77, 3.62], [8.04, 9.34, 0.04], [0.57, 3.89, 10.69], [1.66, 2.03, 3.47], [8.76, 0.76, 9.91]], "N": [[3.6, 8.54, 2.41], [0.05, 2.76, 0.57], [10.0, 8.73, 4.0], [7.82, 6.33, 0.11], [1.75, 5.28, 5.88], [10.47, 3.19, 5.73], [1.36, 0.42, 8.5], [1.83, 3.5, 3.57], [8.16, 8.06, 5.37], [1.77, 1.29, 5.98], [3.55, 5.61, 3.45], [5.86, 1.14, 6.72], [10.24, 9.04, 7.05], [3.67, 1.26, 8.58], [3.97, 10.17, 5.71], [1.38, 9.6, 4.72], [6.75, 5.84, 4.67], [1.09, 9.15, 1.7], [8.13, 7.17, 3.07], [3.33, 9.83, 10.55], [3.23, 5.67, 8.93], [8.74, 4.89, 6.48], [7.3, 8.67, 9.73], [8.14, 4.67, 8.99], [8.73, 4.12, 0.72], [8.51, 4.64, 3.19], [2.53, 6.97, 0.82], [4.95, 1.66, 4.8], [9.05, 8.72, 0.9], [2.71, 1.06, 3.47], [5.7, 10.3, 9.04], [0.92, 4.95, 10.04], [8.49, 6.94, 8.02]], "O": [[8.73, 2.12, 10.09], [2.94, 4.48, 1.04], [4.32, 2.97, 2.53], [5.93, 8.55, 3.7], [5.07, 0.23, 2.64], [7.99, 0.01, 0.03], [9.91, 6.01, 1.64], [7.5, 9.45, 7.47], [0.31, 9.1, 9.78], [3.31, 7.54, 5.25], [9.37, 0.21, 8.82], [2.27, 3.3, 7.68], [6.35, 2.32, 9.0], [1.49, 7.14, 3.37], [5.81, 9.27, 1.05], [4.66, 7.76, 10.13], [1.99, 1.35, 0.23], [4.05, 5.24, 6.41], [8.64, 2.64, 7.35], [6.35, 4.13, 7.17], [10.48, 0.42, 0.62], [9.84, 0.4, 5.59], [6.97, 3.04, 5.11], [5.67, 7.97, 6.12], [3.78, 8.09, 7.75], [5.97, 6.51, 8.55], [0.38, 1.58, 3.7]], "Si": [[10.55, 9.48, 0.62], [5.01, 9.33, 10.33], [7.34, 7.02, 9.32], [10.5, 9.6, 5.43], [4.17, 8.51, 6.23], [5.39, 1.14, 8.35], [7.36, 3.34, 8.22], [3.21, 5.94, 5.15], [8.62, 8.32, 6.99], [10.69, 10.04, 8.45], [0.96, 4.15, 4.96], [7.13, 4.56, 5.77], [2.61, 8.72, 0.97], [3.2, 4.14, 2.6], [0.87, 8.65, 3.35], [4.34, 1.52, 3.25], [8.72, 7.11, 1.43], [2.39, 5.56, 10.55], [2.78, 4.82, 7.43], [4.42, 6.95, 8.76], [5.12, 9.31, 2.53], [2.52, 0.09, 4.94], [2.63, 0.43, 9.72], [2.26, 1.63, 7.59], [2.91, 6.95, 2.55], [0.16, 1.58, 5.32], [6.6, 7.57, 4.85]]}}, "density": {"method": "The volume that VASP's r²SCAN+rVV10 gave after the learned potential's quench.", "known_error": "It was 4% from the measured density (root mean square) in 45 oxide glasses and dense films.", "g_per_cm3": 2.46}, "thermal_conductivity": {"method": "Calculated by the harmonic theory of Allen and Feldman, in r²SCAN+rVV10 without spin, by our plane-wave PAW DFT code. That relaxed the cell's atoms again at its volume, to 0.003 eV/Å, and found its force constants by perturbation theory, at 500 eV and Γ. They were interpolated to 4×4×4 wavevectors, with the long-ranged forces of the Born charges. A mode's diffusivity sums its couplings to the others by the heat flux, and we gave that sum's delta function a Gaussian's standard deviation of 1.9 meV, which is four spacings of the lower half of the modes. The modes have Bose–Einstein statistics, and the structure is frozen at every temperature. Anharmonicity, the long free paths of sound waves, any electrons' heat and a film's interfaces are left out.", "known_error": "It usually reads low, and it failed its check on films. For about 55 bulk oxide glasses at room temperature, it gave a median 0.8 of the measured value, and 0.65 to 1.1 for eight in ten. About a quarter of those were measured as diffusivities, which we multiplied by our own heat capacities. For 19 oxide and nitride films the median was 0.8 too, but that range was 0.5 to 1.6, and it predicted the changes between one laboratory's films no better than assuming none. In–Zn and In–Ga–Zn oxides read 0.45 to 0.75, and no oxide of Hf or Zr could be checked. Other temperatures are nearly unchecked, and the cold values can be much lower still, as Si₃N₄'s was at 100 K.", "at_300_k_w_per_m_k": 0.981, "along_x_y_and_z_at_300_k_w_per_m_k": [0.8, 1.11, 1.03], "by_temperature_w_per_m_k": {"100 K": 0.387, "150 K": 0.594, "200 K": 0.756, "250 K": 0.882, "300 K": 0.981, "400 K": 1.12, "500 K": 1.21, "600 K": 1.27}}, "dielectric_response": {"method": "Perturbation theory in r²SCAN+rVV10 by our DFT code, on a shifted 2×2×2 mesh, with the ions' part from the harmonic modes at Γ. One soft mode can dominate that part in a cell.", "known_error": "These weren't themselves checked against measurements. In 356 oxide cells both constants were a median 2% above those of a method in VASP, whose static constant erred by about 25% against measured oxides. That one was 1.6 to 1.8 times too high for five of nine films with much La or Zr, and only 0.4 to 0.6 of the four highest measured constants, those of Nb₂O₅, SrTa₂O₆, LaLuO₃ and a bismuth borate.", "electronic_dielectric_constant": 3.04, "static_dielectric_constant": 5.81, "mean_born_charges_e": {"B": 2.01, "N": -2.1, "O": -1.79, "Si": 3.23}}, "notes_on_the_results": {"caution": ["In this cell, as last relaxed in r²SCAN+rVV10 by our DFT code, boron has only two neighbours within 2 Å at 1 of 15 sites. The learned potential's fast quench often leaves such atoms, which a real glass needn't have. In r²SCAN+rVV10, cells with them typically have a harmonic mode at 1,800 to 2,100 cm⁻¹, which cells without them lack."]}, "run_times": ["r²SCAN+rVV10 relaxation, perturbation theory with a field and Allen–Feldman sums in our DFT code (102 atoms): 330 s on 16 vCPUs (AMD EPYC)."]}